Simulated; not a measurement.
{"formula": "Gd3WO6(BO3)", "space_group": "P6_3", "property": "lattice thermal conductivity", "of": {"temperature_K": 600}, "method": {"name": "the phonons' Boltzmann equation with three-phonon, four-phonon and isotope scattering but none by spins, and wave-like tunnelling between branches, on forces from r²SCAN", "program": "The DFT code, phono3py 4.13 and FourPhonon 1.3, with our own scripts for the force constants", "known_error": "In our test of r²SCAN near 300 K on 7 crystals with such strongly damped phonons, it was typically a factor of 1.4 from the measured value, and mostly too low. None of those was a metal or a magnet, or held hydrogen."}, "notes": ["The crystal is taken as perfectly ordered, and any mixing of its elements on one kind of site, as in a solid solution, would usually lower the conductivity, and greatly if their masses differ widely.", "The conductivity is a mean over directions, for the perfect lattice as it is at 0 K, whether or not that survives to this temperature.", "The force constants were fitted to the forces in 50 randomly displaced supercells, with Born charges found by perturbation theory with PBEsol+U, on the crystal as relaxed in that, with a U of 6.2 eV on W.", "The strongest bonds set the cubic forces' share, which says little of a loosely held atom.", "The carriers' medians are weighted by the heat that each mode carries, and that of the free path needn't be the product of the other two. These medians follow whichever modes still carry the heat, so more scattering can raise them.", "Branches are counted from the lowest at each wavevector.", "The phonons' mesh has 225 wavevectors, and a listed mode's share of the heat is that of all its equivalent wavevectors together. The modes nearest Γ also stand for the longer waves that the mesh misses, so their shares, and those of the lowest frequencies, depend on the mesh.", "Tunnelling between branches is in the conductivity, and is left out of the shares of the heat and of the medians.", "An element's sites are numbered in the order in which the structure lists them.", "The heat capacity and the diffusivity too are the vibrations' alone.", "Wavevectors q are in the reciprocal axes of the conventional cell.", "The values leave out spin–orbit coupling.", "The remaining notes are on the crystal's structure and ground state.", "In a wide-gap oxide of Ti, V, Nb, Ta, Mo or W, the gap in r²SCAN is typically 0 to 15% below the measured edge of absorption, by our tests.", "r²SCAN can choose the wrong magnetic order, or give one to a crystal that really has none."], "caution": "Some of these results are doubtful; see the notes after them.", "values": {"conductivity_W_per_m_K": 1.6, "conductivity_by_axis_W_per_m_K": {"a": 1.5, "b": 1.5, "c": 1.9}, "isotopically_pure_conductivity_W_per_m_K": 1.7, "conductivity_in_100_nm_grains_W_per_m_K": 1.5, "conductivity_by_axis_within_one_100_nm_grain_W_per_m_K": {"a": 1.4, "b": 1.4, "c": 1.7}, "frequency_below_which_heat_is_carried_in_100_nm_grains_cm-1": {"50%": 52, "90%": 254}, "percent_of_heat_by_the_lowest_three_branches_in_100_nm_grains": 72, "lattice_thermal_diffusivity_mm2_per_s": 0.54, "isochoric_heat_capacity_MJ_per_m3_K": 3.05, "heat_carriers": {"median_free_path_nm": 12, "median_speed_km_per_s": 2.5, "median_lifetime_ps": 4.0, "percent_of_heat_capacity_that_carries_half_the_heat": 0.52}, "frequency_below_which_heat_is_carried_cm-1": {"50%": 46, "90%": 193}, "percent_of_heat_by_frequency_cm-1": {"0 to 50": 55, "50 to 100": 28, "100 to 150": 6, "150 to 200": 2, "200 to 250": 1, "250 to 300": 1, "300 to 350": 2, "350 to 400": 1, "400 to 450": 1, "over 450": 4}, "percent_of_heat_by_branch": {"1": 22, "2": 33, "3": 21, "4": 2, "5": 2, "6": 2, "7 to 84": 18}, "modes_that_carry_the_most_heat": [{"branch": 2, "at": "q = (1/5, 0, 1/9)", "equivalent_wavevectors": 12, "frequency_cm-1": 33, "speed_km_per_s": 2.7, "lifetime_ps": 15, "percent_of_heat": 10.8}, {"branch": 1, "at": "q = (1/5, 0, 1/9)", "equivalent_wavevectors": 12, "frequency_cm-1": 31, "speed_km_per_s": 2.7, "lifetime_ps": 8.6, "percent_of_heat": 5.9}, {"branch": 3, "at": "q = (0, 0, 1/9)", "equivalent_wavevectors": 2, "frequency_cm-1": 37, "speed_km_per_s": 5.3, "lifetime_ps": 13, "percent_of_heat": 5.5}, {"branch": 3, "at": "q = (1/5, 0, 1/9)", "equivalent_wavevectors": 12, "frequency_cm-1": 57, "speed_km_per_s": 4.4, "lifetime_ps": 2.9, "percent_of_heat": 5.5}, {"branch": 3, "at": "q = (1/5, 0, 0)", "equivalent_wavevectors": 6, "frequency_cm-1": 46, "speed_km_per_s": 4.7, "lifetime_ps": 4.0, "percent_of_heat": 5.3}, {"branch": 2, "at": "q = (1/5, 0, 0)", "equivalent_wavevectors": 6, "frequency_cm-1": 25, "speed_km_per_s": 2.8, "lifetime_ps": 12, "percent_of_heat": 5.2}, {"branch": 1, "at": "q = (1/5, 0, 0)", "equivalent_wavevectors": 6, "frequency_cm-1": 25, "speed_km_per_s": 2.7, "lifetime_ps": 10, "percent_of_heat": 4.5}, {"branch": 2, "at": "q = (1/5, 0, 2/9)", "equivalent_wavevectors": 12, "frequency_cm-1": 46, "speed_km_per_s": 2.5, "lifetime_ps": 5.9, "percent_of_heat": 2.9}], "heat_capacity_weighted_anharmonic_linewidth_percent_of_frequency": 5.6, "cubic_forces_at_classical_thermal_displacements_percent_of_harmonic": 20, "four_phonon_percent_of_heat_carrying_phonons_scattering": 10, "tunnelling_percent_of_conductivity": 36}, "structure": {"cell": {"a": 8.555, "c": 5.414}, "sites": [["Gd", "6c", 0.083, 0.3583, 0], ["W", "2b", "1/3", "2/3", 0.4585], ["B", "2a", 0, 0, 0.3376], ["O", "6c", 0.0507, 0.1793, 0.3465], ["O", "6c", 0.1353, 0.619, 0.2282], ["O", "6c", 0.1988, 0.7312, 0.6648]], "relaxed_in": "r²SCAN", "starting_structure": "a calculated one from the Materials Project"}, "ground_state": {"method": "r²SCAN", "program": "dft", "energy_above_hull_meV_per_atom": 0, "magnetic_order": "ferrimagnetic", "kind_of_order_is_decided_in_this_method": false}, "notes_on_the_results": {"notes": ["The forces are those of the ferrimagnetic state that was calculated, at 0 K. Its spins then have less symmetry than the crystal, so the fit averages the force constants over their domains, and misses the harmonic forces by 0.1%. Heat that the spins carry is left out, and so is their scattering of phonons. That scattering would lower the lattice's part, above all where the spins are disordered. In our test at 300 K, MnF₂, MnO and MnTe, and NiO and Fe₂O₃ with a U, came out at 0.7 to 1.4 times their measured conductivities, but Cr₂O₃ at 3.4 times.", "The conductivity would be 8% higher without four-phonon scattering, and unchanged in the relaxation-time approximation.", "Our own correction for the longest sound waves, which phono3py's mesh samples poorly, gives 11% of the conductivity.", "The grains' walls are taken to scatter every phonon. The conductivity in grains includes 0.60 W/(m K) of tunnelling, which was calculated again with the walls' scattering added to the modes' widths. The values by axis within one grain include tunnelling.", "Tunnelling isn't calculated again for the mean values without four-phonon scattering and with one isotope of each element, but is held at 0.60 W/(m K).", "By the fitted force constants, the lowest optical mode at Γ is 90 cm⁻¹, moving the atoms mostly perpendicular to c, with 78% of its kinetic energy on Gd and 21% on O (17% on O3); and the lowest mode of the waves that double the cell, at M, is 57 cm⁻¹, with 62% of its kinetic energy on Gd, 20% on O and 16% on W. A mode can be low because its atoms are heavy, so these shares needn't show which atom is held most loosely.", "At 600 K its phonons are strongly damped. Heat then also shifts their frequencies, which is left out, and can change the value by a third or more.", "A separate calculation of its harmonic spectrum, by frozen waves, found no imaginary mode at its own wavevectors.", "The remaining notes are on the crystal's structure and ground state.", "The magnetic order is undecided, since the lowest states are too close to rank with confidence.", "The gap depends on the order: in r²SCAN and on the same k-points, another state, with opposed spins and no net moment, has a gap that is 0.07 eV wider."]}, "run_times": {"this_property": ["Drawing of randomly displaced supercells: 3 s on 4 vCPUs (AMD EPYC).", "r²SCAN single point, 54 runs (spin-polarised): from 23 s (112 atoms, 2 k-points) to 2.6 min (140 atoms, 2×2×2 k-mesh) on 16 vCPUs, summing to 51 min.", "PBEsol+U single point (28 atoms, 45 k-points, spin-polarised): 52 s on 4 vCPUs (AMD EPYC).", "PBEsol+U single point (28 atoms, 120 k-points, spin-polarised): 33 s on 16 vCPUs (AMD EPYC).", "PBEsol+U relaxation (28 atoms, 45 k-points, spin-polarised, 7 steps): 40 s on 16 vCPUs (AMD EPYC).", "PBEsol+U single point with band energies, 2 runs (28 atoms, 120 k-points, spin-polarised): 45 s (bands at 21 k-points) and 77 s (bands at 86 k-points) on 16 vCPUs (AMD EPYC).", "PBEsol+U DFPT permittivity and Born charges with their ground state (28 atoms, 32 k-points, further k-points of its own for the field's response, spin-polarised): 99 s on 16 vCPUs (AMD EPYC).", "phono3py and FourPhonon, phonon Boltzmann transport with three-phonon scattering and randomly sampled four-phonon processes, after a fit of force constants to given forces (28 atoms, 225 three-phonon q-points): 5.0 min on 16 vCPUs (AMD EPYC).", "Together these used 16 vCPU-hours."]}}